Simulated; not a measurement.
{"formula": "K2CeAg2Se4", "space_group": "C2/m", "property": "relaxed structure and formation energy", "method": {"name": "r²SCAN+rVV10", "program": "dft", "known_error": "On compounds with a large volume per atom in our tests, it missed measured formation enthalpies by 0.06 eV per atom and volumes by 1.7% on average. Its competing phases and elements may have used any of our builds. Put on one zero, their energies agreed within 0.13 meV per atom in nine of ten, but about one magnetic run in fifty ended in another state."}, "notes": ["A learned potential took the relaxation's first steps, and DFT finished it. No distortion of lower symmetry was looked for, except any that an order of spins or orbitals brings, so the crystal may be unstable against one.", "The hull is built from a list of measured and predicted phases of these elements, in the same method. Most of those were relaxed by a learned potential and then loosely by DFT, which in a few left the potential's cell as it was.", "In our tests the cohesive energies of 22 transition metals missed by 0.4 eV per atom on average, and a compound carries its elements' errors in proportion.", "A label such as Se1 counts that element's sites, in the structure's order.", "The formation energy is relative to bcc K, fcc Ag, fcc Ce and trigonal Se.", "Our list of phases has no other structure of this formula, so none was compared.", "r²SCAN leaves the 4f electron of trivalent Ce at the Fermi level, which can make an insulator a metal. A partly filled 4f shell has several states in r²SCAN, and a calculation can end in one that is up to 0.1 eV per atom above the lowest.", "r²SCAN+rVV10 puts Cu's and Ag's filled d levels too high, so such a compound's gap is typically 0.6 to 1.1 eV too narrow, and can close."], "caution": "Some of these results are doubtful; see the notes after them.", "values": {"formation_energy_eV_per_atom": -1.245, "energy_above_hull_meV_per_atom": 0, "cohesive_energy_eV_per_atom": 3.84, "band_gap_eV": 0.39, "gap_is_direct": false, "least_direct_gap_eV": 0.43, "density_g_per_cm3": 5.22, "volume_Å3_per_atom": 26.53, "magnetic_order": "none", "dimensions_of_bonding": 3, "is_polar": false, "nearest_neighbours_Å": {"Ag–Se": 2.62, "Ce–Se": 2.88, "K–Se": 3.33}, "neighbours": {"K": "7 Se at 3.33 to 3.49 Å", "Ag": "4 Se (1 at 2.62, 2 at 2.69 and 1 at 2.76 Å), 2 Ag at 2.92 Å and 2 Ce at 3.53 Å [AgSe₄ tetrahedron, angles 104 to 115°]", "Ce": "6 Se (2 at 2.88 and 4 at 2.90 Å) and 4 Ag at 3.53 Å [CeSe₆ octahedron, angles 85 to 95°]", "Se1": "3 Ag (2 at 2.69 and 1 at 2.76 Å), 1 Ce at 2.88 Å and 3 K (2 at 3.33 and 1 at 3.34 Å)", "Se2": "1 Ag at 2.62 Å, 2 Ce at 2.90 Å and 4 K (2 at 3.46 and 2 at 3.49 Å)"}, "shortest_distances_of_other_pairs_Å": {"K–Ag": 3.63, "K–K": 3.87}, "lowest_mixture_of_other_formulas": [{"formula": "K2Ag4Se3", "space_group": "C2/m", "share_of_atoms": 0.5, "formation_energy_eV_per_atom": -0.612, "structure_is_from": "the Materials Project"}, {"formula": "KCeSe2", "space_group": "R-3m", "share_of_atoms": 0.222, "formation_energy_eV_per_atom": -2.028, "structure_is_by_analogy": true}, {"formula": "KCe2Se6", "space_group": "Immm", "share_of_atoms": 0.167, "formation_energy_eV_per_atom": -1.58, "structure_is_by_analogy": true}, {"formula": "K2CeSe3", "space_group": "C2/m", "share_of_atoms": 0.111, "formation_energy_eV_per_atom": -1.741, "structure_is_from": "Alexandria"}], "energy_above_that_mixture_meV_per_atom": -31}, "structure": {"cell": {"a": 15.303, "b": 4.236, "c": 7.865, "beta": 110.47}, "sites": [["K", "4i", 0.1346, 0, 0.5714], ["Ag", "4i", 0.318, 0, 0.0139], ["Ce", "2a", 0, 0, 0], ["Se", "4i", 0.1968, 0, 0.2046], ["Se", "4i", 0.4901, 0, 0.2447]], "relaxed_in": "r²SCAN+rVV10", "before_relaxation": {"source": "a calculated one from the Alexandria database", "space_group": "C2/m", "cell": {"a": 15.532, "b": 4.302, "c": 7.985, "beta": 110.15}, "sites": [["K", "4i", 0.1359, 0, 0.5729], ["Ag", "4i", 0.3199, 0, 0.015], ["Ce", "2a", 0, 0, 0], ["Se", "4i", 0.1954, 0, 0.1993], ["Se", "4i", 0.4909, 0, 0.2415]]}}, "notes_on_the_results": {"notes": ["With a gap as narrow as this crystal's, r²SCAN+rVV10 can put the wrong valley lowest, as it does in Ge.", "Through its 4 Se, Ag shares edges with 2 Ag and 2 Ce, and corners with 2 Ag (Ag–Se–Ag 104°) and 1 Ce. Through its 6 Se, Ce shares edges with 4 Ag and 2 Ce, and corners with 2 Ag. That count leaves out K.", "The relaxed crystal is itself among the listed phases, one from Alexandria.", "No moments survive from a start with parallel spins.", "The band gap is indirect, from Γ to the zone-boundary point k = (0.5, 0.5, −0.5). The least direct gap lies at Γ. Here k is in the reciprocal axes of the conventional cell.", "Its Ce comes out tetravalent, with no moment, which is doubtful in a compound without N, O, F or Cl: in our tests Ce was trivalent in all 30 such compounds that had a gap and a measured structure, though most of their formulas ask for that. So the real crystal, if it exists, may have moments on Ce, and then a narrower gap or none, whatever the method's usual error."]}, "run_times": {"relaxation_and_ground_state": ["The learned potential PET-MAD, first guess at the structure, which DFT may not use (9 atoms): 16 s on 4 vCPUs (AMD EPYC).", "r²SCAN+rVV10 single point, 3 runs (9 atoms): from 12 s (60 k-points, light settings) to 28 s (60 k-points, spin-polarised, light settings) on 4 vCPUs (Intel Xeon), summing to 65 s.", "r²SCAN+rVV10 single point, 2 runs (9 atoms): 6 s (192 k-points) and 10 s (200 k-points) on 16 vCPUs.", "r²SCAN+rVV10 relaxation (9 atoms, 80 k-points, 6 steps): 15 s on 16 vCPUs (Intel Xeon).", "r²SCAN+rVV10 single point with band energies (9 atoms, 108 k-points, bands at 179 k-points): 7 s on 16 vCPUs (AMD EPYC).", "r²SCAN+rVV10 single point with band energies (9 atoms, 108 k-points, bands at 27 k-points): 32 s on 4 vCPUs (Intel Xeon).", "Together these used 18 vCPU-minutes."]}}